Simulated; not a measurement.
{"material": "amorphous SiO₂/largely crystalline HfO₂ with an oxide layer of 75% Ti and 25% Dy", "family": "dipole layers between amorphous silica and largely crystalline hafnia", "design": {"dopant": "Dy", "codopant": "Ti", "share": 75}, "added_cations_1e14_per_cm2": {"Dy": 1.81, "Ti": 5.44}, "method": "Learned potentials made this structure. NEP89 quenched the two films, and PET-MAD relaxed them, and then, with every mass set to 25 u, melted the middle of the stack at 5000 K, held it at 3200 K for 4.5 ps, cooled it to 1400 K in 9 ps and then to 100 K, and relaxed it. r²SCAN in our DFT code at 500 eV (PAW, Γ point, dipole correction) then relaxed it for up to 12 steps, towards 0.12 eV/Å. Atoms tagged 0 stayed where the potentials put them, and those tagged 2 moved as one body. The undoped stacks' and crystalline oxides' values were calculated beforehand in our DFT code, with the same PAW files. A threshold shift is the vacuum step of a blank, which is the same stack with a layer of HfO₂, less this stack's. The learned potential is poor for open 4f shells, so it melted Y in place of Dy, and only the DFT relaxation tells the two apart. There Dy is trivalent, with its 4f electrons held in the core, so their levels are left out of the gap.", "check_against_measurements": "This method missed its check: for six elements, differences between mean shifts were 0.32 V off, where 0.25 was allowed and predicting no change gives 0.44. That supports a large change's direction, and not its size. The other quantities are unchecked. Measured with Dy alone, in other stacks: about −0.25 V from a 1 nm cap, of which an unknown share reached the interface (Van Elshocht et al., Journal of Vacuum Science and Technology B 27, 209, 2009). Measured with Ti alone, in other stacks: about +0.25 V for 1 nm of its oxide (Maeng et al., Applied Physics Letters 96, 082905, 2010).", "limits": "There is no silicon channel, gate metal or fixed charge, and the layer was put at the interface by hand. The potentials have no explicit long-range electrostatics. PET-MAD's energies favour large dipoles more than r²SCAN's do, so it probably exaggerates differences between layers. The slab's free faces can set its gap. The melt's height is fixed by an assumed volume for each oxide, which the added thickness mostly repeats.", "note": "This is one small glass. Its step scatters from glass to glass by 0.6 to 1.2 V, depending on the layer, so only the mean of many is a prediction. A state's shares are as our DFT code divides it among the atoms, and another division would give other shares.", "caution": "Some of these results are doubtful; see the notes after them.", "zero_of_the_shifts": "The blank only adds HfO₂ to HfO₂, which should shift nothing, yet its vacuum step lies 0.26 ± 0.05 V from that of the stack with no layer, for an unknown cause. So the zero of these shifts is unsure by about that much, and those from the blank were mostly more negative than the measured ones. This layer's mean shift is negative from the blank and positive from the stack with no layer, so the calculation doesn't show which way it moves a threshold.", "threshold_shift_of_all_cells_V": {"mean": -0.011, "standard_error": 0.064, "cells": 127, "mean_from_the_stack_with_no_layer": 0.257}, "r2SCAN": {"vacuum_step_hafnia_less_silica_eV": -0.634, "slab_gap_eV": 3.219, "highest_filled_state_shares": {"O": 0.96, "Si": 0.0, "Hf": 0.04, "Ti": 0.0, "Dy": 0.0}, "lowest_empty_state_shares": {"O": 0.18, "Si": 0.01, "Hf": 0.01, "Ti": 0.79, "Dy": 0.0}, "threshold_shift_V": -0.14, "largest_force_left_eV_per_angstrom": 0.115, "dopants": {"Dy": {"effective_coordination_number": 4.76, "oxygen_bond_angstrom": 2.258, "share_of_its_oxygens_on_Si": 0.64, "share_of_its_oxygens_on_Hf": 0.36}, "Ti": {"effective_coordination_number": 4.32, "oxygen_bond_angstrom": 1.863, "share_of_its_oxygens_on_Si": 0.36, "share_of_its_oxygens_on_Hf": 0.52}}, "Si_O_Si_bridges": 41, "oxygens_on_one_Si": 14, "O_O_bonds": 0}, "structure_from_the_learned_potentials": {"cell_angstrom": [10.5, 10.5, 29.0], "elements": "O O O O O O Si O O O O Si O Si O O O O O O Si Si O O O Si O O Si Si O O Si O O O Si Si O O O Si O Si O Si O O O O O Si Si Si O O Si Si O Si O Si O Si O O O Si O O O Si O O O Hf O O O Hf Hf Hf O O O Hf Hf O O O O O O O O O O O Hf O O Hf O Hf O Hf O O Hf Hf O O Hf O O Hf Hf Hf O O O O O Hf Hf Hf O O O O O O Hf O O O Hf Hf O O Hf Hf O O O O O Ti O O O Dy Ti O O Ti Ti Dy O O Ti O O O O O Ti", "tags": "10001101011011010100010001101011110100110100101110011000110110110010001012112222121121221212222111111221211221212112211222212111121221121112221211111111111111111111111", "positions_angstrom": [[2.976, 7.325, 11.633], [0.661, 9.747, 8.205], [6.392, 0.08, 5.94], [7.056, 6.276, 7.83], [1.913, 1.783, 12.612], [9.816, 1.795, 11.989], [3.548, 4.322, 8.452], [0.962, 1.337, 10.008], [1.014, 5.761, 5.582], [1.159, 9.434, 10.722], [6.29, 0.243, 13.515], [2.032, 4.522, 5.881], [5.039, 6.159, 11.384], [5.994, 8.822, 9.76], [0.21, 8.219, 6.087], [8.642, 2.075, 9.492], [8.786, 9.761, 6.93], [3.46, 5.574, 9.478], [6.623, 9.384, 8.354], [3.448, 2.837, 9.099], [7.683, 5.137, 8.761], [5.924, 0.721, 11.988], [4.848, 4.446, 7.483], [6.923, 8.059, 6.005], [3.56, 4.6, 5.229], [10.204, 6.463, 9.564], [7.386, 1.502, 11.719], [0.083, 6.417, 7.994], [1.501, 10.398, 9.456], [8.781, 2.547, 7.954], [4.549, 8.051, 9.539], [7.434, 0.933, 16.093], [10.099, 8.989, 10.985], [4.781, 1.808, 12.075], [0.452, 0.403, 5.827], [0.892, 3.651, 11.049], [10.4, 6.648, 6.383], [6.131, 1.59, 6.508], [0.831, 6.092, 10.669], [4.998, 8.181, 13.271], [1.228, 3.154, 5.432], [1.186, 5.019, 11.86], [7.602, 1.926, 7.067], [0.953, 1.858, 6.393], [9.73, 7.965, 9.822], [5.069, 4.354, 5.876], [8.87, 5.586, 9.791], [5.844, 10.053, 10.83], [0.086, 5.173, 13.082], [2.431, 1.623, 7.003], [10.278, 2.245, 7.447], [0.891, 2.098, 11.458], [8.738, 1.256, 10.862], [3.51, 1.493, 8.195], [5.62, 2.829, 5.556], [5.017, 1.381, 7.661], [6.599, 6.124, 10.952], [7.02, 5.201, 13.72], [8.871, 6.285, 5.897], [3.889, 6.832, 10.401], [9.054, 10.205, 10.66], [7.275, 6.494, 6.238], [6.544, 4.873, 9.872], [5.653, 6.277, 16.595], [2.263, 4.556, 7.493], [8.531, 4.134, 7.822], [6.928, 7.618, 10.381], [10.399, 9.663, 6.76], [6.222, 5.468, 5.483], [3.064, 0.186, 9.004], [9.847, 8.402, 12.456], [7.186, 9.444, 6.819], [9.345, 9.449, 17.942], [4.023, 10.219, 23.758], [0.417, 0.572, 16.026], [7.718, 5.449, 18.412], [9.26, 2.572, 21.757], [7.52, 7.779, 23.713], [7.525, 10.222, 23.761], [5.771, 3.82, 23.341], [5.684, 2.437, 19.633], [7.522, 1.162, 22.236], [8.28, 6.089, 14.509], [7.325, 9.169, 19.354], [4.021, 2.526, 23.708], [0.762, 10.235, 17.847], [4.026, 6.406, 22.235], [9.273, 0.042, 21.947], [0.587, 3.973, 19.999], [4.02, 4.97, 23.766], [0.696, 9.056, 19.627], [2.266, 2.566, 21.756], [0.526, 4.966, 23.771], [9.268, 7.82, 21.755], [5.775, 0.043, 21.944], [7.652, 1.356, 20.001], [7.617, 6.649, 20.113], [5.858, 1.07, 18.103], [2.177, 2.543, 19.589], [5.96, 6.786, 18.133], [7.26, 3.811, 19.477], [5.775, 9.071, 23.333], [5.768, 2.57, 21.753], [0.716, 2.432, 16.423], [7.521, 4.971, 23.77], [9.294, 8.094, 19.576], [4.796, 2.622, 15.666], [0.516, 2.524, 23.711], [9.27, 3.821, 23.345], [5.588, 8.011, 19.682], [5.774, 5.29, 21.951], [3.94, 1.523, 20.193], [7.522, 6.41, 22.241], [4.002, 6.652, 20.165], [3.984, 9.016, 19.237], [2.276, 9.068, 23.334], [0.526, 6.404, 22.238], [7.892, 0.319, 18.182], [9.489, 1.603, 18.032], [2.282, 7.815, 21.749], [7.515, 2.528, 23.714], [4.03, 7.777, 23.706], [9.274, 5.294, 21.959], [2.38, 7.823, 19.484], [4.022, 1.157, 22.233], [9.352, 2.789, 19.662], [9.421, 4.225, 18.153], [0.482, 6.57, 20.124], [0.51, 1.442, 20.124], [0.531, 7.774, 23.705], [4.267, 3.475, 18.634], [2.274, 5.288, 21.948], [9.273, 9.073, 23.338], [6.795, 5.11, 16.618], [5.916, 7.55, 15.669], [0.524, 10.215, 23.764], [3.558, 3.846, 16.811], [1.536, 7.173, 16.06], [1.924, 8.77, 17.238], [2.271, 0.04, 21.945], [0.522, 1.156, 22.238], [2.272, 3.82, 23.341], [7.642, 3.722, 13.935], [5.775, 7.819, 21.749], [2.673, 4.888, 12.559], [7.858, 8.966, 14.431], [1.856, 6.405, 18.002], [5.927, 9.008, 14.544], [9.401, 6.663, 18.178], [0.349, 5.391, 15.879], [7.45, 5.786, 12.248], [3.508, 2.93, 13.398], [5.602, 1.094, 16.265], [10.442, 7.999, 15.224], [2.279, 3.101, 15.365], [0.44, 5.322, 18.675], [3.896, 6.68, 13.164], [8.23, 1.654, 14.066], [4.148, 5.672, 16.484], [4.905, 10.077, 15.704], [9.75, 4.759, 14.629], [2.771, 7.017, 14.523], [1.99, 1.364, 17.943], [9.836, 2.95, 15.018], [1.719, 3.822, 17.845], [5.412, 5.355, 13.892], [9.136, 7.839, 14.053]]}, "structure_after_r2SCAN": {"cell_angstrom": [10.5, 10.5, 29.0], "elements": "O O O O O O Si O O O O Si O Si O O O O O O Si Si O O O Si O O Si Si O O Si O O O Si Si O O O Si O Si O Si O O O O O Si Si Si O O Si Si O Si O Si O Si O O O Si O O O Si O O O Hf O O O Hf Hf Hf O O O Hf Hf O O O O O O O O O O O Hf O O Hf O Hf O Hf O O Hf Hf O O Hf O O Hf Hf Hf O O O O O Hf Hf Hf O O O O O O Hf O O O Hf Hf O O Hf Hf O O O O O Ti O O O Dy Ti O O Ti Ti Dy O O Ti O O O O O Ti", "tags": "10001101011011010100010001101011110100110100101110011000110110110010001012112222121121221212222111111221211221212112211222212111121221121112221211111111111111111111111", "positions_angstrom": [[2.958, 7.332, 11.578], [0.661, 9.747, 8.205], [6.392, 0.08, 5.94], [7.056, 6.276, 7.83], [1.885, 1.815, 12.55], [9.797, 1.803, 11.95], [3.548, 4.322, 8.452], [0.943, 1.339, 9.962], [1.014, 5.761, 5.582], [1.147, 9.44, 10.712], [6.24, 0.221, 13.477], [2.032, 4.522, 5.881], [5.014, 6.14, 11.334], [5.986, 8.809, 9.743], [0.21, 8.219, 6.087], [8.621, 2.07, 9.482], [8.786, 9.761, 6.93], [3.438, 5.58, 9.452], [6.623, 9.384, 8.354], [3.448, 2.837, 9.099], [7.683, 5.137, 8.761], [5.889, 0.701, 11.955], [4.848, 4.446, 7.483], [6.923, 8.059, 6.005], [3.56, 4.6, 5.229], [10.189, 6.473, 9.553], [7.363, 1.473, 11.705], [0.083, 6.417, 7.994], [1.498, 10.4, 9.448], [8.781, 2.547, 7.954], [4.547, 8.042, 9.494], [7.368, 0.859, 15.97], [10.087, 8.988, 10.962], [4.747, 1.788, 12.0], [0.452, 0.403, 5.827], [0.85, 3.659, 10.963], [10.4, 6.648, 6.383], [6.131, 1.59, 6.508], [0.824, 6.109, 10.642], [4.992, 8.146, 13.174], [1.228, 3.154, 5.432], [1.167, 5.004, 11.803], [7.602, 1.926, 7.067], [0.953, 1.858, 6.393], [9.713, 7.977, 9.788], [5.069, 4.354, 5.876], [8.86, 5.595, 9.794], [5.829, 10.036, 10.801], [0.06, 5.136, 13.015], [2.431, 1.623, 7.003], [10.278, 2.245, 7.447], [0.858, 2.113, 11.401], [8.712, 1.25, 10.846], [3.51, 1.493, 8.195], [5.62, 2.829, 5.556], [5.017, 1.381, 7.661], [6.578, 6.11, 10.931], [6.985, 5.15, 13.68], [8.871, 6.285, 5.897], [3.875, 6.837, 10.36], [9.035, 10.2, 10.657], [7.275, 6.494, 6.238], [6.538, 4.855, 9.855], [5.59, 6.177, 16.463], [2.263, 4.556, 7.493], [8.531, 4.134, 7.822], [6.913, 7.605, 10.371], [10.399, 9.663, 6.76], [6.222, 5.468, 5.483], [3.064, 0.186, 9.004], [9.841, 8.358, 12.411], [7.186, 9.444, 6.819], [9.266, 9.347, 17.806], [3.943, 10.098, 23.616], [0.336, 0.465, 15.872], [7.644, 5.336, 18.274], [9.179, 2.451, 21.614], [7.439, 7.658, 23.57], [7.445, 10.1, 23.619], [5.69, 3.699, 23.198], [5.608, 2.322, 19.496], [7.442, 1.04, 22.093], [8.252, 6.024, 14.472], [7.239, 9.053, 19.204], [3.94, 2.405, 23.566], [0.689, 10.098, 17.683], [3.945, 6.285, 22.092], [9.192, -0.079, 21.805], [0.501, 3.85, 19.876], [3.939, 4.848, 23.624], [0.623, 8.921, 19.46], [2.185, 2.445, 21.613], [0.445, 4.844, 23.628], [9.187, 7.699, 21.613], [5.694, -0.078, 21.801], [7.579, 1.232, 19.858], [7.539, 6.53, 19.965], [5.788, 0.977, 17.962], [2.09, 2.407, 19.463], [5.891, 6.664, 18.003], [7.187, 3.689, 19.325], [5.694, 8.95, 23.191], [5.688, 2.448, 21.61], [0.651, 2.311, 16.316], [7.44, 4.849, 23.628], [9.213, 7.978, 19.429], [4.709, 2.555, 15.544], [0.435, 2.402, 23.569], [9.189, 3.699, 23.203], [5.517, 7.891, 19.549], [5.694, 5.169, 21.808], [3.86, 1.412, 20.044], [7.442, 6.288, 22.098], [3.926, 6.521, 20.015], [3.913, 8.898, 19.119], [2.196, 8.947, 23.191], [0.446, 6.282, 22.096], [7.818, 0.209, 18.045], [9.406, 1.502, 17.884], [2.201, 7.694, 21.606], [7.434, 2.406, 23.571], [3.949, 7.655, 23.564], [9.193, 5.172, 21.816], [2.32, 7.702, 19.36], [3.942, 1.036, 22.091], [9.266, 2.671, 19.522], [9.349, 4.116, 18.027], [0.4, 6.448, 19.988], [0.425, 1.319, 19.98], [0.45, 7.653, 23.563], [4.222, 3.379, 18.498], [2.193, 5.167, 21.806], [9.193, 8.951, 23.196], [6.721, 5.0, 16.472], [5.883, 7.464, 15.565], [0.443, 10.094, 23.622], [3.478, 3.768, 16.712], [1.492, 7.071, 15.952], [1.89, 8.659, 17.098], [2.19, -0.081, 21.802], [0.441, 1.034, 22.096], [2.191, 3.698, 23.198], [7.586, 3.662, 13.853], [5.694, 7.697, 21.606], [2.653, 4.867, 12.483], [7.83, 8.924, 14.358], [1.792, 6.281, 17.876], [5.901, 8.951, 14.468], [9.322, 6.559, 18.03], [0.304, 5.296, 15.792], [7.425, 5.771, 12.225], [3.495, 2.919, 13.345], [5.535, 1.028, 16.136], [10.388, 7.918, 15.162], [2.207, 3.01, 15.262], [0.368, 5.198, 18.553], [3.882, 6.653, 13.098], [8.195, 1.593, 14.002], [4.075, 5.588, 16.36], [4.85, 9.984, 15.62], [9.709, 4.684, 14.55], [2.741, 6.967, 14.433], [1.9, 1.233, 17.814], [9.777, 2.879, 14.927], [1.65, 3.694, 17.734], [5.376, 5.323, 13.826], [9.09, 7.778, 13.989]]}, "notes_on_the_results": {"known_limit": "Where our DFT code holds a lanthanide's 4f shell in the core, it uses pslibrary's PAW files with an added f projector. That projector was set by agreement with VASP, so a repeat in VASP isn't wholly independent. "}, "run_times": ["melt and quench of 2 cells with the learned potential PET-MAD, 64 runs (167 atoms): 2,048 to 5,146 s each on 4 vCPUs (AMD EPYC, Intel Xeon).", "r²SCAN relaxation in our DFT code, 127 runs (167 atoms): 100 to 1,174 s each on 16 vCPUs (AMD EPYC, Intel Xeon).", "HSE06 single point in our DFT code, 4 runs (167 atoms): 507 to 1,115 s each on 16 vCPUs (AMD EPYC, Intel Xeon)."]}